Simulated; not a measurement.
{"formula": "Cs2Rb3Br5", "space_group": "C2/m", "property": "point defect", "of": {"defect": "interstitial H"}, "method": {"name": "DD-RSH-CAM supercell at one k-point, with the atoms held where r²SCAN+rVV10 left them after a search in PBEsol, and corrected for its size", "program": "VASP 6.6.1, with our DFT code for the band gap and the permittivities, and pydefect 0.10.1 for the correction", "known_error": "Hydrogen's levels were 0.13 eV from measured ones on average in eight semiconductors, though in wide gaps it came out deep where a shallow state is also seen."}, "notes": ["Charges from +1 to −1 were calculated, in a supercell of 50 atoms whose images lie 12.7 Å apart. There, at one mean-value k-point, away from Γ, VASP relaxed eleven defect structures with PBEsol, and then, with r²SCAN+rVV10, the best at each charge that the defect held. A relaxation stops, often at its first step in the second functional, once it is predicted to gain under 4 meV more in the first or 8 meV in the second, and that gain is counted. One that runs out of steps may have up to 50 meV left. The size correction (after Kumagai and Oba) uses a static permittivity of 4.7 to 5.9 by axis.", "Only its likeliest places were calculated, so a lower one may have been missed. Only the nearest neighbours are listed, so longer bonds may be left out.", "The remaining notes are on the crystal's structure and ground state.", "The gap of a halide in r²SCAN+rVV10 is typically 25 to 35% too narrow, by our tests."], "caution": "Some of these results are doubtful; see the notes after them.", "values": {"host_band_gap_eV": 7.41, "stable_charges": [1, -1], "transition_levels": [{"charges": "+1/-1", "above_valence_band_eV": 4.75, "below_conduction_band_eV": 2.67}]}, "structure": {"cell": {"a": 17.857, "b": 4.737, "c": 12.73, "beta": 126.7}, "sites": [["Cs", "4i", 0.17, 0, 0.7689], ["Rb", "2a", 0, 0, 0], ["Rb", "4i", 0.3864, 0, 0.6265], ["Br", "2d", 0, 0.5, 0.5], ["Br", "4i", 0.2076, 0, 0.3034], ["Br", "4i", 0.4027, 0, 0.0834]], "relaxed_in": "r²SCAN+rVV10", "starting_structure": "a calculated one from the Alexandria database"}, "ground_state": {"method": "r²SCAN+rVV10", "program": "our DFT code", "energy_above_hull_meV_per_atom": 54, "magnetic_order": "none"}, "notes_on_the_results": {"notes": ["VASP then ran DD-RSH-CAM on three of the defect's structures and on the perfect cell, with the atoms held. Those are the states that were stable in r²SCAN or might become so, and the hybrid hasn't tested any other charge. The valence-band top is the perfect cell's highest level, moved by r²SCAN's step from its k-point to the true top, and the gap of 7.4 eV is DD-RSH-CAM's by our DFT code. DD-RSH-CAM's share of exact exchange falls from 100% at short range to 40% at long range, which is the inverse of the crystal's electronic permittivity, and is half way between at 0.4 Å.", "As the Fermi level rises through the gap, the defect's charge goes from +1 to −1. (+1/−1) lies 4.75 eV above the valence-band top and 2.67 eV below the conduction-band bottom. It takes more than one electron at once (negative U), and there the charge 0 lies 0.32 eV higher.", "Counting from the valence-band top, the study from r²SCAN+rVV10's energies, in HSE06's gap of 5.2 eV, has (+1/−1) at 3.20 eV. That puts (+1/−1) 2.00 eV below HSE06's conduction-band bottom.", "At a charge of +1, it has 2 Br at 1.66 to 1.74 Å, and one Br atom has moved 1.2 Å towards it. At a charge of −1, it has 3 Rb at 2.62 to 2.95 Å and 1 Cs at 2.90 Å.", "At a charge of −1 at least one starting structure didn't settle, or rearranged the whole cell, and is left out."]}, "run_times": {"this_property": ["Our DFT code, r²SCAN DFPT permittivity and Born charges with their ground state (10 atoms, 24 k-points, further k-points of its own for the field's response): 17 s on 16 vCPUs (Intel Xeon).", "Our DFT code, RPA@r²SCAN dielectric matrix at one q-point with its ground state (10 atoms, 3 k-points, 1,801 empty bands, 150 eV screening cutoff): 1.7 min on 16 vCPUs (Intel Xeon).", "Our DFT code, DD-RSH-CAM single point (10 atoms, 24 k-points): 90 s on 16 vCPUs (Intel Xeon).", "Our DFT code, r²SCAN single point, 2 runs (10 atoms): 9 s (24 k-points) and 19 s (108 k-points) on 4 vCPUs (Intel Xeon).", "Our DFT code, r²SCAN single point with band energies (10 atoms, 24 k-points, bands at 74 k-points): 11 s on 16 vCPUs (Intel Xeon).", "Our DFT code, r²SCAN single point with band energies, 2 runs (10 atoms): 12 s (24 k-points, bands at 5 k-points) and 12 s (54 k-points, bands at 4 k-points) on 4 vCPUs (Intel Xeon).", "Our DFT code, HSE06 single point (10 atoms, 24 k-points): 62 s on 16 vCPUs (Intel Xeon).", "Our DFT code, r²SCAN DFPT Γ-point phonons, permittivity and Born charges with their ground state (10 atoms, 24 k-points, further k-points of its own for the field's response): 27 s on 16 vCPUs (Intel Xeon).", "pydefect, finite-size charge corrections, 13 runs: 2 to 3 s each on 4 vCPUs (AMD EPYC), summing to 32 s.", "Its runs, timed or not, include those on the perfect crystal, and the semilocal search for the defect's structures."]}}